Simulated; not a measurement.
{"step": "Rh(CH3C(O)CHC(CH2)O)(cod)* → Rh(cod)* + CH3C(O)CHC(CH2)O*", "abbreviations": {"cod": "1,5-cyclooctadiene, C8H12"}, "face": "Rh(100)", "about": "Part of a network of reactions for the thermal atomic layer deposition of Rh on itself. The slab was cut from the crystal at rev-vdW-DF2's lattice (a = 3.811 Å), and is 7.6 Å thick, with its lowest 60% of atoms held. In rev-vdW-DF2 its surface energy is 14% above that of the lowest face that was tried, (111). In rev-vdW-DF2's tests of this slab with Cl, CO and an adatom, a finer k-mesh than the energies' moved an energy of adsorption by up to 0.01 eV (0.6%), a wider cell (where the site was the same) by 0.007 eV (0.4%), and more held layers by 0.02 eV (1.1%), where the percentages are of those energies' mean size.", "method": "Plane-wave PAW DFT in our DFT code. rev-vdW-DF2 made the structures and vibrations, from starts that learned potentials proposed, and r²SCAN+rVV10, optB88-vdW and RPBE are single points on those structures. optB88-vdW is close kin to rev-vdW-DF2, so their agreement shows little, and RPBE has no dispersion, so it binds large fragments too weakly. A star marks what is adsorbed. Each fragment is alone in its cell on a clean face, where a film that grows is crowded and rough. Energies are electronic, with no zero-point energy unless they say so. The slab is Rh125, with its lowest 75 atoms held, in a cell of 1.82 nm² by 27.5 Å, with a dipole correction. Its k-mesh is 2×2 shifted for structures and 3×3 shifted for energies, which are extrapolated from a Gaussian smearing of 0.2 eV. Each energy had a search for lower electronic states. rev-vdW-DF2's also tested for a magnet, and the other methods have spin only where it found one. Wavenumbers are with the slab held still, so by the reduced mass the stretch of a bond to one of its atoms is too low, by up to about half where that atom is much the lighter. Reactants and products are each at their lowest found, and apart, from runs that aren't among those timed here. Atoms count as bonded within 1.22 times the sum of their covalent radii plus 0.1 Å, and hollows of different stacking aren't told apart.", "search": "The learned potential PET-MAD began 32 scans, and refined the lowest, which it also tried at 24 other places. Another learned potential climbed from 32 copies of the lowest tops. A second search began from a low pose of Rh(CH3C(O)CHC(CH2)O)(cod)* that DFT had relaxed, and DFT also tried pulling that apart. DFT tried 6 of the lowest paths, and a lower one may exist. Moves between sites and conformers are taken to be faster than the step. One calculator jumped between all these structures, which is the likely cause of any warning on its trajectory's energy.", "known_errors": ["Against 15 barriers of small molecules on Ru, Rh, Ir and NiAl, derived from measurements (three are those of functionals that match molecular beams, one of them RPBE), the mean absolute error was 0.41 eV (46% of the mean size) in rev-vdW-DF2, 0.50 (55%) in r²SCAN+rVV10, 0.35 (39%) in optB88-vdW and 0.16 (18%) in RPBE. On average rev-vdW-DF2 put the 7 from the gas 0.56 eV (77%) too low, the 5 splittings on the surface 0.29 eV (31%) too low and the 3 recombinations 0.28 eV (22%) too high. In rev-vdW-DF2, 29 differences between them of over 0.2 eV (0.87 on average) were 58% off, and 86% had the right sign. So rev-vdW-DF2 missed our pass mark (0.2 eV and 25%, with differences under 50% off and 85% right in sign). RPBE met it. Trends between faces are barely tested. No measured case had a halogen, a precursor or a large ligand, or was on Mo or a silicide.", "In all 26 whole reactions that were checked against tabulated enthalpies (of metal halides, carbonyls and RuO₄), all four methods put the way from the gaseous precursor to the film too far uphill, by a mean 1.6 to 1.9 eV a molecule (47% to 57% of the mean size). Their spread doesn't show this error, and how it's shared among the steps is unknown.", "A random 162 steps were searched again on PET-MAD alone, about three times as hard and from another seed. In rev-vdW-DF2 its top was over 0.1 eV lower (about 14% of a typical barrier) in 24, and that much higher in 11. Only 10 of the lower ones were converged saddles that lead to the products, and those were at most 0.5 eV lower.", "As a test of the program alone, VASP made r²SCAN+rVV10 single points on the same structures for 1099 steps of smaller fragments without spin. Its barriers differed from our DFT code's by a mean 0.004 eV (0.6% of their mean size), and by at most 0.03."], "outcome": "The top is a saddle that was converged on DFT's forces, with a negative curvature along its mode. DFT relaxations from its two sides gave the structures before and after it. Those could stop at 0.05 eV/Å, so either may be a shelf and no true minimum.", "top_above_the_reactants_eV": {"rev-vdW-DF2": 0.41, "r²SCAN+rVV10": 0.39, "optB88-vdW": 0.42, "RPBE": 0.48, "range": "0.09 eV, 21% of their mean size (0.03 eV without RPBE)"}, "reaction_energy_eV": {"rev-vdW-DF2": -0.42, "r²SCAN+rVV10": -0.43, "optB88-vdW": -0.4, "RPBE": -0.56, "range": "0.16 eV, 35% of their mean size (0.03 eV without RPBE)", "signs": "agree"}, "rates": {"about": "By transition-state theory, at kT/h over the highest in free energy of the top and the two sides, with no tunnelling, diffusion or count of equivalent paths. Where two fragments meet, a constant is per site, and is to be multiplied by both coverages. The adsorbate's atoms vibrate harmonically on a rigid slab, with imaginary modes and those under 50 cm⁻¹ raised to that, which understates the entropy of what is loosely bound.", "°C": [200, 300, 400], "forward": {"rev-vdW-DF2_zero_point_change_to_the_top_eV": 0.01, "rev-vdW-DF2_prefactor_over_the_top_at_300_°C_per_s": "3.1e+12", "log10_rate_constant_per_s": {"rev-vdW-DF2": [8.1, 8.9, 9.4], "r²SCAN+rVV10": [8.3, 9.0, 9.6], "optB88-vdW": [7.9, 8.8, 9.3], "RPBE": [7.3, 8.2, 8.9], "range": [1.0, 0.8, 0.7], "range_without_RPBE": [0.4, 0.2, 0.3]}}, "backward": {"rev-vdW-DF2_zero_point_change_to_the_top_eV": -0.05, "rev-vdW-DF2_prefactor_over_the_top_at_300_°C_per_s": "9.9e+12", "log10_rate_constant_per_s": {"rev-vdW-DF2": [4.7, 6.2, 7.3], "r²SCAN+rVV10": [4.9, 6.3, 7.3], "optB88-vdW": [4.8, 6.3, 7.3], "RPBE": [2.5, 4.4, 5.7], "range": [2.4, 1.9, 1.6], "range_without_RPBE": [0.2, 0.1, 0.0]}}}, "in_rev-vdW-DF2": {"apart": {"Rh(CH3C(O)CHC(CH2)O)(cod)*": "Rh to 4 Rh; C to 1 Rh (×2); O to 1 Rh (×2); C to 2 Rh", "Rh(cod)*": "Rh to 4 Rh", "CH3C(O)CHC(CH2)O*": "C to 1 Rh (×3); O to 2 Rh (×2)"}, "along_the_path": {"before": {"eV_against_the_top_on_the_structures_mesh": -0.35, "parting_Rh1–O14_Å": 2.33, "bonded": "Rh to 4 Rh; C to 1 Rh (×4); O to 1 Rh (×2)"}, "top": {"eV_against_the_top_on_the_structures_mesh": 0.0, "parting_Rh1–O14_Å": 2.6, "bonded": "Rh to 4 Rh; C to 1 Rh (×3); O to 1 Rh (×2); C to 2 Rh"}, "after": {"eV_against_the_top_on_the_structures_mesh": -0.01, "parting_Rh1–O14_Å": 2.96, "bonded": "Rh to 4 Rh; C to 1 Rh (×3); O to 2 Rh; C to 2 Rh; O to 1 Rh"}}, "at_the_top": {"bonds_to_the_slab_Å": {"Rh1–Rh(s)": [2.62, 2.66, 2.66, 2.76], "C2–Rh(s)": [2.23], "C5–Rh(s)": [2.16], "O6–Rh(s)": [2.16], "C7–Rh(s)": [2.28, 2.5], "C9–Rh(s)": [2.11], "O14–Rh(s)": [2.07]}, "own_bonds_Å": {"C2–C5": 1.45, "C5–O6": 1.34, "C5–C7": 1.44, "C7–C9": 1.47, "C9–C10": 1.51, "C9–O14": 1.36, "Rh1–C15": 2.23, "Rh1–C17": 2.2, "C15–C17": 1.4, "C17–C19": 1.52, "C19–C22": 1.54, "Rh1–C25": 2.15, "C22–C25": 1.51, "Rh1–C27": 2.2, "C25–C27": 1.41, "C27–C29": 1.52, "C15–C32": 1.51, "C29–C32": 1.54}, "bader_charge_e": -0.64, "bader_charges_e": {"Rh1": 0.28, "C2": -0.14, "C5": 0.59, "O6": -1.04, "C7": -0.13, "C9": 0.52, "C10": 0.02, "O14": -0.98, "C15": -0.09, "C17": -0.08, "C19": 0.05, "C22": 0.05, "C25": -0.09, "C27": -0.08, "C29": 0.05, "C32": 0.04}, "work_function_eV": {"clean": 5.37, "with_it": 4.4}, "d_band_centre_of_the_bonded_atoms_when_clean_eV": -1.69, "largest_move_of_a_slab_atom_Å": 0.17, "wavenumbers_cm-1": "25 47 51 60 84 99 101 107 141 159 170 181 202 223 232 245 271 288 290 307 316 318 342 380 392 417 445 480 489 527 538 600 604 654 668 693 727 759 762 796 812 817 832 851 864 871 903 932 939 950 961 971 984 994 997 1049 1070 1110 1137 1157 1165 1180 1195 1211 1220 1228 1279 1285 1295 1312 1319 1336 1343 1349 1377 1396 1399 1400 1412 1416 1433 1451 1460 1474 2849 2872 2888 2896 2906 2932 2941 2943 2948 2958 2976 2977 2992 2992 2994 3024 3039 3082", "structure_Å": "Rh1 0.00 0.00 1.91; C2 -2.18 -4.73 2.07; H3 -2.55 -3.88 2.64; H4 -2.79 -5.64 2.14; C5 -0.74 -4.93 2.00; O6 -0.21 -6.14 1.80; C7 -0.02 -3.68 2.00; H8 -0.62 -2.81 2.31; C9 1.41 -3.35 2.03; C10 2.36 -4.15 2.90; H11 2.27 -3.80 3.94; H12 3.40 -3.98 2.58; H13 2.14 -5.22 2.85; O14 1.65 -2.01 2.03; C15 1.02 1.70 2.93; H16 1.84 2.08 2.29; C17 1.28 0.51 3.62; H18 2.20 -0.02 3.37; C19 0.62 0.15 4.94; H20 1.36 -0.38 5.57; H21 0.34 1.06 5.49; C22 -0.61 -0.77 4.75; H23 -1.27 -0.71 5.64; H24 -0.27 -1.81 4.68; C25 -1.39 -0.45 3.50; H26 -2.04 -1.26 3.14; C27 -1.70 0.84 3.01; H28 -2.57 0.89 2.34; C29 -1.37 2.14 3.72; H30 -1.41 1.98 4.81; H31 -2.15 2.88 3.48; C32 0.00 2.73 3.31; H33 0.40 3.39 4.11; H34 -0.15 3.39 2.43; Rh(s) -1.29 -1.28 0.02; Rh(s) -1.27 1.41 0.04; Rh(s) 1.48 -1.28 0.10; Rh(s) 1.45 1.43 0.04; Rh(s) -1.33 -3.96 0.16; Rh(s) -1.29 -6.79 0.04; Rh(s) 1.47 -3.96 0.01"}}, "notes": ["Whatever has over nine atoms other than H is in a wider cell than the rest. Each energy is taken against its own cell's clean slab."], "doubts": ["Some of these results are doubtful; see the notes after them."], "notes_on_the_results": {"doubts": ["Rh(CH3C(O)CHC(CH2)O)(cod)* is 0.20 eV higher in rev-vdW-DF2 in the lowest pose found with no bond past the usual limit.", "On a rigid slab the saddle has no imaginary mode, so its lowest one is left out of the rates."]}, "run_times": ["a search for a fragment's poses with the learned potential PET-MAD (159 atoms): 2,010 s on 16 vCPUs (Intel Xeon).", "a search for a step's saddles with the learned potential PET-MAD, 2 runs (159 atoms): 2,045 to 2,534 s each on 16 vCPUs (Intel Xeon).", "rev-vdW-DF2 search for a saddle and its ends in our DFT code, with the learned potential PET-MAD choosing the steps, 5 runs (159 atoms): 1,938 to 17,046 s each on 16 vCPUs (AMD EPYC, Intel Xeon).", "rev-vdW-DF2 relaxation of a slab in our DFT code (125 atoms): 209 s on 16 vCPUs (Intel Xeon).", "a run of our DFT code that needed more memory, 2 runs (125 to 159 atoms): 431 to 1,071 s each on 16 vCPUs (Intel Xeon).", "rev-vdW-DF2 single point on a slab in our DFT code, with a search for lower electronic states, 2 runs (125 to 159 atoms): 597 to 957 s each on 32 vCPUs (AMD EPYC, Intel Xeon).", "r²SCAN+rVV10 single point on a slab in our DFT code, with a search for lower electronic states, 2 runs (125 to 159 atoms): 551 to 783 s each on 16 vCPUs (Intel Xeon).", "optB88-vdW single point on a slab in our DFT code, with a search for lower electronic states, 2 runs (125 to 159 atoms): 224 to 639 s each on 16 vCPUs (AMD EPYC, Intel Xeon).", "RPBE single point on a slab in our DFT code, with a search for lower electronic states, 2 runs (125 to 159 atoms): 101 to 210 s each on 16 vCPUs (AMD EPYC, Intel Xeon).", "rev-vdW-DF2 single point on a slab in our DFT code, with a search for lower electronic states (125 atoms): 273 s on 16 vCPUs (Intel Xeon).", "searches for saddles and their ends with a learned potential, and not DFT (159 atoms): 18 s on one shared H100.", "rev-vdW-DF2 force constants of an adsorbate by finite differences in our DFT code, 6 runs (159 atoms): 1,379 to 5,497 s each on 16 vCPUs (AMD EPYC, Intel Xeon)."]}